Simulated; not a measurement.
{"formula": "RbTlIn2Br8", "space_group": "I-4", "property": "relaxed structure and formation energy", "method": {"name": "r²SCAN+rVV10", "program": "our DFT code"}, "notes": ["A learned potential took the relaxation's first steps, and DFT finished it. No distortion of lower symmetry was looked for, except any that an order of spins or orbitals brings, so the crystal may be unstable against one.", "The values with spin–orbit coupling rest on a further run, with no atom moved. All the others leave it out. In our tests on six compounds, our DFT code and VASP differed by 0.01 eV per atom on average in the coupling's effect on the formation energy.", "The hull is built from a list of measured and predicted phases of these elements, in the same method. Most of those were relaxed by a learned potential and then loosely by DFT, which in a few left the potential's cell as it was.", "Without spin–orbit coupling, which lowers free atoms of Tl, Pb, Bi and Po, the cohesive energy is too high.", "A label such as In1 counts that element's sites, in the structure's order.", "The formation energy is relative to bcc Rb, hcp Tl, fcc In and solid Br₂.", "Our list of phases has no other structure of this formula, so none was compared.", "Without spin–orbit coupling, the gap in r²SCAN+rVV10 of a halide of Tl or Pb is typically about 10% too narrow.", "With spin–orbit coupling a gap in r²SCAN+rVV10 is usually too narrow, so it needn't be nearer the real one than the gap without."], "values": {"formation_energy_eV_per_atom": -1.162, "energy_above_hull_meV_per_atom": 23, "cohesive_energy_eV_per_atom": 2.86, "band_gap_eV": 3.33, "gap_is_direct": false, "least_direct_gap_eV": 3.42, "density_g_per_cm3": 4.51, "volume_Å3_per_atom": 35.56, "magnetic_order": "none", "formation_energy_with_spin_orbit_eV_per_atom": -1.144, "band_gap_with_spin_orbit_eV": 3.19, "least_direct_gap_with_spin_orbit_eV": 3.27, "dimensions_of_bonding": 3, "is_polar": false, "nearest_neighbours_Å": {"In–Br": 2.53, "Tl–Br": 3.36, "Rb–Br": 3.42}, "neighbours": {"Rb": "8 Br (4 at 3.42 and 4 at 3.47 Å) [RbBr₈ triangular dodecahedron]", "Tl": "8 Br (4 at 3.36 and 4 at 3.42 Å) [TlBr₈ triangular dodecahedron]", "In1": "4 Br at 2.53 Å [InBr₄ tetrahedron]", "In2": "4 Br at 2.53 Å [InBr₄ tetrahedron, angles 107 to 115°]", "Br1": "1 In at 2.53 Å, 1 Rb at 3.42 Å and 1 Tl at 3.42 Å", "Br2": "1 In at 2.53 Å, 1 Tl at 3.36 Å and 1 Rb at 3.47 Å"}, "lowest_mixture_of_other_formulas": [{"formula": "Rb3In2Br9", "space_group": "P6_3/mmc", "share_of_atoms": 0.389, "formation_energy_eV_per_atom": -1.471, "structure_is_from": "Alexandria"}, {"formula": "InBr3", "space_group": "C2/m", "share_of_atoms": 0.333, "formation_energy_eV_per_atom": -1.007, "structure_is_from": "the Materials Project"}, {"formula": "Tl3InBr6", "space_group": "P4_2/m", "share_of_atoms": 0.278, "formation_energy_eV_per_atom": -0.996, "structure_is_by_analogy": true}], "energy_above_that_mixture_meV_per_atom": 23}, "structure": {"cell": {"a": 7.252, "c": 16.228}, "sites": [["Rb", "2a", 0, 0, 0], ["Tl", "2c", 0, 0.5, 0.25], ["In", "2b", 0, 0, 0.5], ["In", "2d", 0, 0.5, 0.75], ["Br", "8g", 0.1552, 0.2448, 0.4132], ["Br", "8g", 0.1613, 0.7454, 0.8341]], "relaxed_in": "r²SCAN+rVV10", "before_relaxation": {"source": "a calculated one from the Alexandria database", "space_group": "I-4", "cell": {"a": 7.407, "c": 17.351}, "sites": [["Rb", "2a", 0, 0, 0], ["Tl", "2c", 0, 0.5, 0.25], ["In", "2b", 0, 0, 0.5], ["In", "2d", 0, 0.5, 0.75], ["Br", "8g", 0.1454, 0.2468, 0.4178], ["Br", "8g", 0.1534, 0.7468, 0.8295]]}}, "notes_on_the_results": {"notes": ["Through its 8 Br, Tl shares corners with 8 In. Through its 4 Br, each In shares corners with 4 Tl. That count leaves out Rb.", "No moments survive from a start with parallel spins.", "The band gap is indirect, from a point near k = (0.14, 0.48, 0) to a point near k = (0.24, 0.38, 1). The least direct gap lies at a point near k = (0.24, 0.37, 1). Here k is in the reciprocal axes of the conventional cell."], "on_the_method": {"known_error": "On compounds with a large volume per atom in our tests, it missed measured formation enthalpies by 0.06 eV per atom and volumes by 1.7% on average. Its competing phases and elements may have used any of our builds. Put on one zero, their energies agreed within 0.13 meV per atom in nine of ten, but about one magnetic run in fifty ended in another state."}}, "run_times": {"relaxation_and_ground_state": ["The learned potential PET-MAD, first guess at the structure, which DFT may not use (12 atoms): 11 s on 4 vCPUs (AMD EPYC).", "Our DFT code, r²SCAN+rVV10 single point, 2 runs (12 atoms): 13 s (16 k-points) and 42 s (32 k-points, spin-polarised) on 4 vCPUs (Intel Xeon).", "Our DFT code, r²SCAN+rVV10 relaxation, 2 runs (12 atoms): 12 s (32 k-points, 6 steps) and 14 s (5×5×5 k-mesh, 2 steps) on 16 vCPUs (Intel Xeon).", "Our DFT code, r²SCAN+rVV10 single point with band energies, 3 runs (12 atoms, 32 k-points): from 8 s (bands at 26 k-points) to 15 s (bands at 49 k-points) on 16 vCPUs (Intel Xeon), summing to 35 s.", "Our DFT code, r²SCAN+rVV10+SOC single point with band energies, 2 runs (12 atoms, 16 k-points): 26 s (bands at 10 k-points) and 27 s (with a search for the band edges over many further k-points) on 16 vCPUs (Intel Xeon).", "Together these used 35 vCPU-minutes."]}}